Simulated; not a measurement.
{"material": "amorphous SiO₂/largely crystalline HfO₂ with an oxide layer of 50% In and 50% Na", "family": "dipole layers between amorphous silica and largely crystalline hafnia", "design": {"dopant": "Na", "codopant": "In", "share": 50}, "added_cations_1e14_per_cm2": {"In": 3.63, "Na": 3.63}, "method": "Learned potentials made this structure. NEP89 quenched the two films, and PET-MAD relaxed them, and then, with every mass set to 25 u, melted the middle of the stack at 5000 K, held it at 3200 K for 4.5 ps, cooled it to 1400 K in 9 ps and then to 100 K, and relaxed it. r²SCAN at 500 eV (PAW, Γ point, dipole correction) then relaxed it for up to 12 steps, towards 0.12 eV/Å. Atoms tagged 0 stayed where the potentials put them, and those tagged 2 moved as one body. The undoped stacks' and crystalline oxides' values were calculated beforehand in the DFT code, with the same PAW files. A threshold shift is the vacuum step of a blank, which is the same stack with a layer of HfO₂, less this stack's.", "check_against_measurements": "This method missed its check: for six elements, differences between mean shifts were 0.32 V off, where 0.25 was allowed and predicting no change gives 0.44. That supports a large change's direction, and not its size. The other quantities are unchecked. No measured shift was compared for In. No measured shift was compared for Na.", "limits": "There is no silicon channel, gate metal or fixed charge, and the layer was put at the interface by hand. The potentials have no explicit long-range electrostatics. PET-MAD's energies favour large dipoles more than r²SCAN's do, so it probably exaggerates differences between layers. The slab's free faces can set its gap. The melt's height is fixed by an assumed volume for each oxide, which the added thickness mostly repeats.", "note": "This is one small glass. Its step scatters from glass to glass by 0.6 to 1.2 V, depending on the layer, so only the mean of many is a prediction. A state's shares are as the DFT code divides it among the atoms, and another division would give other shares.", "zero_of_the_shifts": "The blank only adds HfO₂ to HfO₂, which should shift nothing, yet its vacuum step lies 0.26 ± 0.05 V from that of the stack with no layer, for an unknown cause. So the zero of these shifts is unsure by about that much, and those from the blank were mostly more negative than the measured ones.", "threshold_shift_of_all_cells_V": {"mean": -0.918, "standard_error": 0.085, "cells": 128, "mean_from_the_stack_with_no_layer": -0.653}, "r2SCAN": {"vacuum_step_hafnia_less_silica_eV": -0.572, "slab_gap_eV": 3.555, "highest_filled_state_shares": {"O": 0.94, "Si": 0.0, "Hf": 0.05, "In": 0.0, "Na": 0.01}, "lowest_empty_state_shares": {"O": 0.57, "Si": 0.04, "Hf": 0.07, "In": 0.27, "Na": 0.05}, "threshold_shift_V": -0.483, "largest_force_left_eV_per_angstrom": 0.642, "dopants": {"In": {"effective_coordination_number": 4.48, "oxygen_bond_angstrom": 2.113, "share_of_its_oxygens_on_Si": 0.33, "share_of_its_oxygens_on_Hf": 0.73}, "Na": {"effective_coordination_number": 3.91, "oxygen_bond_angstrom": 2.446, "share_of_its_oxygens_on_Si": 0.25, "share_of_its_oxygens_on_Hf": 0.75}}, "Si_O_Si_bridges": 45, "oxygens_on_one_Si": 6, "O_O_bonds": 0}, "structure_from_the_learned_potentials": {"cell_angstrom": [10.5, 10.5, 29.0], "elements": "O Si O O O Si Si Si Si O O Si O O Si O O Si O O O Si O O O O O Si Si Si O O O O O Si O Si O Si O O O Si Si O O O Si Si O O Si O Si O O O O O O Si O O Si O O O O O O Si Hf O O Hf O Hf O Hf O O Hf O Hf O O O O O Hf Hf Hf O O Hf O O O Hf O Hf O Hf O O O O Hf Hf Hf Hf O Hf O O O Hf O O O O O Hf O Hf O O O O Hf O O O O Hf O O O O O Hf O O O O O In In Na O Na O O Na O In Na In O", "tags": "0001011010000111101011011110001101000101110000011001111010000110010101112222112111222211111122212211222211112211122221122121221111122111212222111111111111111111", "positions_angstrom": [[9.705, 2.914, 5.438], [5.353, 4.503, 6.848], [2.316, 9.972, 5.962], [6.261, 3.507, 10.702], [0.91, 6.389, 7.778], [9.167, 5.975, 12.201], [6.592, 9.532, 11.197], [0.956, 6.766, 6.179], [1.508, 6.964, 11.824], [6.154, 0.969, 8.044], [7.594, 1.298, 5.876], [10.492, 2.656, 8.588], [0.578, 3.699, 7.492], [1.783, 6.039, 16.279], [5.025, 2.527, 11.223], [1.551, 7.226, 10.202], [1.848, 10.076, 10.469], [9.18, 1.547, 6.214], [5.503, 9.971, 10.054], [6.654, 5.392, 6.469], [1.275, 3.363, 11.686], [1.677, 9.886, 12.085], [1.204, 1.643, 8.966], [0.071, 9.971, 12.423], [8.975, 5.201, 15.59], [5.533, 1.529, 12.336], [9.418, 4.389, 12.285], [7.882, 5.614, 7.474], [3.874, 9.891, 6.499], [2.011, 6.292, 8.964], [0.061, 6.761, 12.461], [6.27, 6.196, 10.076], [5.508, 2.968, 6.331], [2.475, 5.704, 12.107], [10.183, 0.298, 5.864], [0.75, 9.684, 6.428], [4.953, 0.424, 5.796], [7.661, 7.057, 9.772], [9.308, 1.839, 7.813], [2.492, 4.32, 11.233], [9.818, 0.141, 10.06], [3.863, 3.602, 11.597], [0.666, 5.363, 5.356], [6.073, 1.426, 6.478], [3.725, 6.947, 6.661], [9.153, 5.271, 6.63], [5.13, 4.514, 8.469], [2.301, 4.835, 9.668], [10.172, 3.225, 11.496], [10.303, 4.247, 6.171], [4.221, 5.457, 6.204], [9.896, 3.342, 9.907], [0.801, 0.115, 9.372], [7.793, 0.022, 11.766], [6.311, 4.619, 9.567], [3.804, 10.355, 8.063], [9.6, 1.848, 12.098], [2.442, 7.147, 5.725], [4.506, 8.368, 6.424], [0.769, 9.697, 8.061], [0.193, 8.203, 5.962], [7.747, 5.992, 14.9], [5.679, 8.838, 12.299], [7.91, 7.113, 8.125], [4.909, 0.551, 9.013], [2.146, 8.318, 12.42], [7.689, 4.542, 8.696], [4.402, 1.794, 9.888], [3.37, 6.848, 8.258], [2.781, 0.192, 12.871], [7.51, 8.527, 10.316], [9.411, 0.31, 11.629], [0.916, 6.626, 23.206], [0.907, 2.624, 21.638], [0.916, 5.149, 21.822], [4.414, 1.372, 23.218], [0.552, 3.895, 17.492], [0.317, 10.481, 18.45], [2.665, 5.475, 23.638], [0.93, 3.252, 19.316], [10.288, 6.444, 18.731], [7.661, 9.478, 17.583], [6.163, 4.035, 22.112], [6.166, 0.224, 23.644], [0.912, 1.369, 23.218], [7.912, 10.402, 21.824], [2.614, 10.001, 15.677], [4.596, 3.066, 18.3], [2.662, 9.054, 20.087], [7.432, 3.452, 17.609], [5.894, 3.464, 16.317], [4.607, 1.731, 19.639], [7.914, 6.625, 23.208], [4.41, 7.873, 21.63], [0.914, 10.404, 21.816], [10.452, 5.8, 16.845], [2.662, 2.666, 23.592], [7.909, 2.625, 21.632], [9.102, 1.282, 19.026], [8.769, 9.151, 15.92], [6.166, 7.915, 23.586], [7.913, 1.374, 23.216], [4.415, 10.4, 21.829], [2.664, 4.033, 22.116], [9.588, 3.878, 19.998], [1.278, 8.752, 17.966], [6.541, 1.316, 19.606], [5.615, 6.666, 19.215], [6.163, 9.287, 22.114], [9.663, 9.29, 22.102], [4.238, 0.114, 16.499], [4.474, 5.071, 19.065], [7.377, 7.426, 15.635], [4.414, 6.62, 23.213], [2.657, 7.918, 23.583], [9.656, 2.669, 23.594], [7.909, 7.875, 21.623], [1.289, 7.532, 19.528], [3.006, 6.608, 19.2], [9.665, 5.48, 23.636], [4.413, 5.149, 21.823], [4.23, 0.149, 18.572], [9.664, 7.92, 23.573], [4.456, 8.347, 19.26], [4.41, 2.621, 21.633], [2.662, 9.286, 22.108], [7.094, 2.538, 15.07], [2.694, 3.989, 19.957], [10.252, 7.753, 15.851], [6.152, 9.213, 20.042], [7.807, 10.151, 19.359], [9.665, 0.225, 23.634], [6.164, 5.474, 23.636], [1.559, 1.462, 18.866], [5.47, 10.136, 14.985], [7.86, 2.92, 19.429], [2.659, 0.223, 23.637], [6.324, 5.202, 15.089], [7.913, 5.152, 21.821], [0.916, 7.874, 21.62], [6.161, 2.666, 23.587], [9.662, 4.037, 22.117], [6.171, 4.043, 20.05], [8.362, 10.254, 14.415], [4.458, 2.056, 15.999], [9.698, 9.334, 19.866], [3.721, 7.558, 14.69], [1.942, 8.074, 15.939], [4.106, 9.298, 13.652], [4.431, 7.733, 10.432], [8.801, 6.336, 10.656], [2.68, 3.908, 16.304], [10.044, 0.076, 16.703], [4.543, 8.489, 17.259], [9.104, 2.393, 16.145], [4.659, 5.18, 17.048], [6.758, 0.93, 13.923], [7.851, 6.498, 19.748], [5.219, 6.944, 15.999], [8.08, 6.34, 13.316]]}, "structure_after_r2SCAN": {"cell_angstrom": [10.5, 10.5, 29.0], "elements": "O Si O O O Si Si Si Si O O Si O O Si O O Si O O O Si O O O O O Si Si Si O O O O O Si O Si O Si O O O Si Si O O O Si Si O O Si O Si O O O O O O Si O O Si O O O O O O Si Hf O O Hf O Hf O Hf O O Hf O Hf O O O O O Hf Hf Hf O O Hf O O O Hf O Hf O Hf O O O O Hf Hf Hf Hf O Hf O O O Hf O O O O O Hf O Hf O O O O Hf O O O O Hf O O O O O Hf O O O O O In In Na O Na O O Na O In Na In O", "tags": "0001011010000111101011011110001101000101110000011001111010000110010101112222112111222211111122212211222211112211122221122121221111122111212222111111111111111111", "positions_angstrom": [[9.705, 2.914, 5.438], [5.353, 4.503, 6.848], [2.316, 9.972, 5.962], [6.185, 3.529, 10.722], [0.91, 6.389, 7.778], [9.244, 6.118, 12.093], [6.669, 9.628, 11.156], [0.956, 6.766, 6.179], [1.604, 7.034, 11.785], [6.154, 0.969, 8.044], [7.594, 1.298, 5.876], [10.492, 2.656, 8.588], [0.578, 3.699, 7.492], [2.047, 7.013, 16.052], [4.923, 2.567, 11.161], [1.464, 7.209, 10.184], [1.862, 10.057, 10.449], [9.18, 1.547, 6.214], [5.496, 10.083, 10.144], [6.654, 5.392, 6.469], [1.133, 3.794, 11.834], [1.683, 9.924, 12.062], [1.204, 1.643, 8.966], [0.088, 10.021, 12.45], [9.21, 6.104, 15.427], [5.446, 1.633, 12.376], [9.126, 4.504, 12.18], [7.882, 5.614, 7.474], [3.874, 9.891, 6.499], [2.011, 6.292, 8.964], [0.261, 6.525, 12.468], [6.395, 6.155, 10.197], [5.508, 2.968, 6.331], [2.765, 5.888, 11.991], [10.183, 0.298, 5.864], [0.75, 9.684, 6.428], [4.953, 0.424, 5.796], [7.716, 7.094, 9.764], [9.308, 1.839, 7.813], [2.473, 4.443, 11.232], [9.862, 0.218, 10.14], [3.738, 3.562, 11.619], [0.666, 5.363, 5.356], [6.073, 1.426, 6.478], [3.725, 6.947, 6.661], [9.153, 5.271, 6.63], [5.13, 4.514, 8.469], [2.282, 4.826, 9.657], [10.095, 3.408, 11.486], [10.303, 4.247, 6.171], [4.221, 5.457, 6.204], [9.938, 3.419, 9.884], [0.796, 0.113, 9.384], [7.789, 0.23, 11.574], [6.32, 4.633, 9.567], [3.804, 10.355, 8.063], [9.687, 1.994, 12.091], [2.442, 7.147, 5.725], [4.506, 8.368, 6.424], [0.769, 9.697, 8.061], [0.193, 8.203, 5.962], [7.958, 6.812, 14.696], [5.898, 9.047, 12.433], [7.91, 7.113, 8.125], [4.909, 0.551, 9.013], [2.149, 8.385, 12.444], [7.689, 4.542, 8.696], [4.345, 1.818, 9.847], [3.37, 6.848, 8.258], [2.675, 0.381, 12.814], [7.503, 8.551, 10.307], [9.415, 0.427, 11.73], [1.223, 7.608, 22.987], [1.215, 3.606, 21.419], [1.223, 6.131, 21.603], [4.721, 2.354, 22.999], [0.838, 4.867, 17.271], [0.536, 11.453, 18.093], [2.972, 6.458, 23.419], [1.234, 4.216, 19.093], [10.581, 7.41, 18.527], [8.027, 10.339, 17.355], [6.47, 5.018, 21.893], [6.473, 1.206, 23.425], [1.219, 2.351, 22.999], [8.219, 11.385, 21.605], [2.795, 11.044, 15.655], [4.932, 4.036, 18.022], [2.953, 10.027, 19.859], [7.705, 4.446, 17.396], [6.124, 4.399, 16.148], [4.961, 2.774, 19.445], [8.221, 7.607, 22.99], [4.718, 8.855, 21.411], [1.221, 11.386, 21.597], [10.728, 6.771, 16.642], [2.97, 3.648, 23.373], [8.216, 3.608, 21.413], [9.343, 2.234, 18.675], [9.064, 10.03, 15.634], [6.473, 8.897, 23.367], [8.22, 2.356, 22.997], [4.722, 11.382, 21.61], [2.971, 5.016, 21.897], [9.895, 4.819, 19.772], [1.497, 9.714, 17.739], [6.862, 2.273, 19.396], [5.909, 7.621, 19.046], [6.471, 10.269, 21.895], [9.97, 10.272, 21.883], [4.462, 1.091, 16.367], [4.763, 6.051, 18.841], [7.626, 8.301, 15.316], [4.722, 7.602, 22.994], [2.965, 8.9, 23.364], [9.963, 3.652, 23.375], [8.217, 8.857, 21.404], [1.564, 8.52, 19.314], [3.275, 7.556, 19.027], [9.972, 6.462, 23.417], [4.72, 6.131, 21.604], [4.513, 1.187, 18.42], [9.971, 8.903, 23.354], [4.747, 9.304, 19.106], [4.718, 3.604, 21.414], [2.97, 10.268, 21.889], [7.368, 3.364, 14.928], [3.034, 4.889, 19.727], [10.506, 8.676, 15.631], [6.457, 10.182, 19.818], [8.11, 11.087, 19.115], [9.972, 1.208, 23.415], [6.471, 6.456, 23.418], [1.745, 2.424, 18.569], [5.736, 10.975, 14.927], [8.164, 3.877, 19.201], [2.966, 1.206, 23.418], [6.522, 6.054, 14.89], [8.22, 6.135, 21.602], [1.223, 8.857, 21.4], [6.468, 3.648, 23.368], [9.969, 5.02, 21.898], [6.44, 4.958, 19.831], [8.601, 10.952, 13.985], [4.702, 3.009, 15.736], [10.0, 10.342, 19.634], [3.993, 8.542, 14.51], [2.261, 9.051, 15.734], [4.497, 10.258, 13.389], [4.796, 6.941, 12.364], [9.001, 6.497, 10.534], [2.932, 4.907, 16.054], [10.262, 1.03, 16.323], [4.778, 9.454, 17.112], [9.402, 3.524, 15.98], [4.93, 6.182, 16.858], [7.013, 1.733, 13.852], [8.163, 7.486, 19.515], [5.497, 7.957, 15.812], [8.23, 6.865, 13.072]]}, "run_times": ["melt and quench of 2 cells with the learned potential PET-MAD, 64 runs (160 atoms): 1,886 to 6,805 s each on 4 vCPUs (AMD EPYC, Intel Xeon).", "r²SCAN relaxation, 128 runs (160 atoms): 115 to 591 s each on 16 vCPUs (AMD EPYC, Intel Xeon).", "HSE06 single point, 4 runs (160 atoms): 429 to 851 s each on 16 vCPUs (AMD EPYC, Intel Xeon)."]}